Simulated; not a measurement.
{"formula": "Rh2AsO6", "space_group": "P4_2/mnm", "property": "magnetic ground state among collinear orders", "method": {"name": "r²SCAN", "program": "dft", "known_error": "On oxides and halides that come out as metals without a U in our tests, it told rightly whether a magnet has a net moment or is an antiferromagnet in 25 of 44, and gave moments to 32 of 38 that have no magnetic order. Its competing phases and elements may have used any of our builds. Put on one zero, their energies agreed within 0.13 meV per atom in nine of ten, but about one magnetic run in fifty ended in another state."}, "notes": ["The moments are spins alone, and a site's is that within a sphere whose radius is about 0.4 of its atom's shortest bond.", "A label such as O1 counts that element's sites, in the structure's order.", "Without a U, r²SCAN can turn an insulating oxide or halide with moments into a metal.", "r²SCAN can give a metal moments that are too large, or that the real one lacks, and can choose the wrong order."], "caution": "Some of these results are doubtful; see the notes after them.", "values": {"magnetic_order": "ferromagnetic", "kind_of_order_is_decided_in_this_method": true, "net_moment_μB_per_formula_unit": 0.98, "magnetisation_T": 0.13, "site_moments_μB": {"Rh": 0.24, "O1": 0.06, "O2": 0.06}, "list_of_orders": [{"order": "parallel spins", "energy_meV_per_magnetic_atom": 0}, {"order": "spins opposed in all of the Rh–Rh pairs at 3.02 Å, none at 3.49 Å and none at 4.46 Å", "energy_meV_per_magnetic_atom": 8.2}, {"order": "spins opposed in all of the Rh–Rh pairs at 4.46 Å (0.2 μB on only half of the Rh)", "energy_meV_per_magnetic_atom": 9.9}, {"order": "spins opposed in none of the Rh–Rh pairs at 3.02 Å, half at 3.49 Å and half at 4.46 Å", "energy_meV_per_magnetic_atom": 11.2}]}, "structure": {"cell": {"a": 4.465, "c": 9.041}, "sites": [["Rh", "4e", 0, 0, 0.3328], ["As", "2a", 0, 0, 0], ["O", "4f", 0.2932, 0.2932, 0], ["O", "8j", 0.3115, 0.3115, 0.3416]], "relaxed_in": "r²SCAN", "starting_structure": "a calculated one from the Alexandria database"}, "ground_state": {"method": "r²SCAN", "program": "dft", "energy_above_hull_meV_per_atom": 0}, "notes_on_the_results": {"notes": ["By their coarse meshes of k-points, the list's energies can be several meV off.", "The polarisation is averaged over about 0.1 eV, and is negative since it favours the minority spin.", "This is the lowest state found from 13 collinear starts. The list's distances and energies, per Rh, are from rougher runs with fewer k-points, on the structure relaxed from parallel spins. With the full k-points, and relaxed only where that promised a gain, the best other state lies 8.1 meV per Rh higher. The list leaves out the state without moments, which lies at +15.7.", "The majority spin has a gap of 0.48 eV, with the Fermi level within 0.05 eV of its lower edge."]}}